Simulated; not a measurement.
{"formula": "V2Ru3Rh3", "space_group": "Pmmm", "property": "relaxed structure and formation energy", "method": {"name": "r²SCAN", "program": "dft", "known_error": "On alloys and other crystals with few anions or none in our tests, it missed measured formation enthalpies by 0.05 eV per atom and volumes by 1.5% on average. Its competing phases and elements may have used any of our builds. Put on one zero, their energies agreed within 0.13 meV per atom in nine of ten, but about one magnetic run in fifty ended in another state."}, "notes": ["A learned potential took the relaxation's first steps, and DFT finished it. No distortion of lower symmetry was looked for, except any that an order of spins or orbitals brings, so the crystal may be unstable against one.", "The hull is built from a list of measured and predicted phases of these elements, in the same method. Most of those were relaxed by a learned potential and then loosely by DFT, which in a few left the potential's cell as it was.", "In our tests the cohesive energies of 22 transition metals missed by 0.4 eV per atom on average, and a compound carries its elements' errors in proportion.", "The states at the Fermi level are averaged over about 0.1 eV.", "A label such as Ru1 counts that element's sites, in the structure's order.", "The formation energy is relative to bcc V, hcp Ru and fcc Rh.", "Our list of phases has no other structure of this formula, so none was compared."], "caution": "Some of these results are doubtful; see the notes after them.", "structure": {"cell": {"a": 3.773, "b": 3.777, "c": 7.543}, "sites": [["V", "2q", 0, 0, 0.2478], ["Ru", "1b", 0.5, 0, 0], ["Ru", "1d", 0.5, 0, 0.5], ["Ru", "1e", 0, 0.5, 0], ["Rh", "1g", 0, 0.5, 0.5], ["Rh", "2t", 0.5, 0.5, 0.2508]], "relaxed_in": "r²SCAN", "before_relaxation": {"source": "a calculated one from the Alexandria database", "space_group": "Pmmm", "cell": {"a": 3.803, "b": 3.812, "c": 7.619}, "sites": [["V", "2q", 0, 0, 0.2486], ["Ru", "1b", 0.5, 0, 0], ["Ru", "1d", 0.5, 0, 0.5], ["Ru", "1e", 0, 0.5, 0], ["Rh", "1g", 0, 0.5, 0.5], ["Rh", "2t", 0.5, 0.5, 0.2504]]}}, "values": {"formation_energy_eV_per_atom": -0.262, "energy_above_hull_meV_per_atom": 47, "cohesive_energy_eV_per_atom": 5.83, "band_gap_eV": 0.0, "states_at_fermi_level_per_eV_per_atom": 0.9, "unenhanced_sommerfeld_coefficient_mJ_per_K2_per_mol_of_atoms": 2.12, "density_g_per_cm3": 11.03, "volume_Å3_per_atom": 13.44, "magnetic_order": "ferromagnetic", "kind_of_order_is_decided_in_this_method": false, "net_moment_μB_per_formula_unit": 0.28, "dimensions_of_bonding": 3, "is_polar": false, "nearest_neighbours_Å": {"Rh–Rh": 2.66, "Ru–Rh": 2.66, "V–Ru": 2.66}, "neighbours": {"V": "6 Ru (4 at 2.66 and 2 at 2.68 Å) and 6 Rh (4 at 2.67 and 2 at 2.68 Å) [cuboctahedron]", "Ru1": "4 V at 2.66 Å, 4 Ru at 2.67 Å and 4 Rh at 2.67 Å [cuboctahedron]", "Ru2": "8 Rh (4 at 2.66 and 4 at 2.67 Å) and 4 V at 2.68 Å [cuboctahedron]", "Ru3": "4 V at 2.66 Å, 4 Ru at 2.67 Å and 4 Rh at 2.67 Å [cuboctahedron]", "Rh1": "4 Rh at 2.66 Å, 4 Ru at 2.67 Å and 4 V at 2.68 Å [cuboctahedron]", "Rh2": "2 Rh at 2.66 Å, 6 Ru (2 at 2.66 and 4 at 2.67 Å) and 4 V at 2.67 Å [cuboctahedron]"}, "shortest_distances_of_other_pairs_Å": {"V–V": 3.74}, "lowest_mixture_of_other_formulas": [{"formula": "VRh3", "space_group": "P6_3/mmc", "share_of_atoms": 0.5, "formation_energy_eV_per_atom": -0.424, "structure_is_from": "the Materials Project"}, {"formula": "V3Ru5", "space_group": "Pbam", "share_of_atoms": 0.333, "formation_energy_eV_per_atom": -0.29, "structure_is_by_analogy": true}, {"formula": "Ru", "share_of_atoms": 0.167}], "energy_above_that_mixture_meV_per_atom": 47}, "notes_on_the_results": {"notes": ["The VRh₃ in the mixture lies 9 meV per atom below a measured form, which is in space group Pm-3m (COD 1523066).", "The magnetic order is undecided, since the lowest states are too close to rank with confidence. DFT often gives a metal weak moments that the real one lacks, so this one's may not be real."]}, "run_times": {"relaxation_and_ground_state": ["The learned potential PET-OMat, first guess at the structure, which DFT may not use (8 atoms): 13 s on 4 vCPUs (AMD EPYC).", "r²SCAN single point, 9 runs (8 atoms): from 11 s (294 k-points, light settings) to 34 s (320 k-points, spin-polarised, light settings) on 4 vCPUs (AMD EPYC), summing to 3.1 min.", "r²SCAN single point, 9 runs (spin-polarised): from 13 s (16 atoms, 150 k-points, light settings) to 42 s (16 atoms, 160 k-points, light settings) on 16 vCPUs (AMD EPYC), summing to 3.0 min.", "r²SCAN relaxation (8 atoms, 392 k-points, spin-polarised, 5 steps): 18 s on 16 vCPUs (AMD EPYC).", "r²SCAN single point with band energies (8 atoms, 800 k-points, bands at 304 k-points, spin-polarised): 20 s on 16 vCPUs (AMD EPYC).", "Together these used 72 vCPU-minutes."]}}